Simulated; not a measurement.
{"formula": "In8As7P", "space_group": "F-43m", "property": "point defect", "of": {"defect": "interstitial H"}, "method": {"name": "r²SCAN+rVV10 supercell at one k-point, searched from several starting structures in PBEsol, corrected for its size, and set against HSE06's band edges", "program": "VASP 6.6.1, with our DFT code for the band edges and the permittivity, and pydefect 0.10.1 for the correction", "known_error": "Hydrogen's levels were 0.07 eV from measured ones on average in eight semiconductors; formation energies were 0.5 eV off for Schottky and Frenkel pairs, nearly all in halides, and a like calculation of neutral oxygen vacancies was 0.8 eV off."}, "notes": ["H₂ is taken as no richer than at 1000 K and 1 bar, and all else is at 0 K."], "caution": "Some of these results are doubtful; see the notes after them.", "values": {"host_band_gap_eV": 0.53, "stable_charges": [1, 0], "transition_levels": [{"charges": "+1/0", "above_valence_band_eV": 0.53, "below_conduction_band_eV": 0.0, "kind": "shallow donor"}], "formation_energy_with_fermi_level_at_valence_band_top_eV": {"+1": 0.97, "0": 1.5}, "formation_energy_with_fermi_level_in_mid_gap_eV": 1.24, "growth_for_these_energies": {"favours_the_defect": "most", "chemical_potentials_from_elements_at_0_K_eV": {"H": -0.71}, "in_equilibrium_with": ["H₂ gas at 1000 K and 1 bar"]}}, "structure": {"cell": {"a": 12.114}, "sites": [["In", "16e", 0.1251, 0.1251, 0.1251], ["In", "16e", 0.6228, 0.6228, 0.6228], ["As", "4a", 0, 0, 0], ["As", "24g", 0.5004, 0.25, 0.25], ["P", "4b", 0.5, 0.5, 0.5]], "relaxed_in": "r²SCAN+rVV10", "starting_structure": "an ordered model of a disordered alloy, made by putting other elements into a structure from the Materials Project or the Crystallography Open Database and relaxing it with the learned potential PET-OMat"}, "ground_state": {"method": "r²SCAN+rVV10", "program": "our DFT code", "energy_above_hull_meV_per_atom": 2, "magnetic_order": "none"}, "notes_on_the_results": {"notes": ["Charges from +1 to −1 were calculated, in a supercell of 64 atoms whose images lie 12.1 Å apart. There, at one mean-value k-point, away from Γ, VASP relaxed twelve defect structures with PBEsol, and then, with r²SCAN+rVV10, the best at each charge that the defect held. A relaxation stops, often at its first step in the second functional, once it is predicted to gain under 4 meV more in the first or 8 meV in the second, and that gain is counted. One that runs out of steps may have up to 50 meV left. The size correction (after Kumagai and Oba) uses a static permittivity of 14.5, from our DFT code's perturbation theory with r²SCAN. That functional gives this crystal a direct gap of only 0.26 eV, so the permittivity is a rough one, from a coarse k-mesh that avoids the points of high symmetry.", "Aligned by the mean electrostatic potential, HSE06's valence-band top lies 0.15 eV below r²SCAN+rVV10's, and its conduction-band bottom 0.15 eV above r²SCAN+rVV10's, whose gap is 0.23 eV with the supercell's settings. Unless it is said below, a deep level stays put while those edges move, so its depth changes by that edge's shift.", "The level (+1/0) is shallow: no deeper state of its electron was found by a search that began in PBEsol, and a hydrogen-like model with a calculated band mass of 0.051 free-electron masses binds it by under 0.01 eV.", "At a charge of +1, it has 1 P at 1.40 Å.", "With the Fermi level at the valence-band top, the formation energy is 2.88 eV at a charge of −1. By these runs that charge is never stable, and in a larger cell the defect may not keep it.", "Only its likeliest places were calculated, so a lower one may have been missed. With so narrow a gap in r²SCAN the bands are far from parabolic, so the band mass is rough, and so is a shallow level's depth. Only the nearest neighbours are listed, so longer bonds may be left out.", "The remaining notes are on the crystal's structure and ground state.", "In r²SCAN+rVV10, a gap as narrow as this crystal's is often half the real one, or less."]}, "run_times": {"this_property": ["Our DFT code, r²SCAN single point, 2 runs (16 atoms): 9 s (3×3×3 k-mesh) and 18 s (5×5×5 k-mesh) on 4 vCPUs (AMD EPYC).", "Our DFT code, r²SCAN single point with band energies (16 atoms, 4×4×4 k-mesh, bands at 32 k-points): 14 s on 16 vCPUs (AMD EPYC).", "Our DFT code, r²SCAN single point with band energies, 3 runs (16 atoms, 4×4×4 k-mesh): from 13 s (bands at 2 k-points) to 17 s (bands at 4 k-points) on 4 vCPUs (AMD EPYC), summing to 45 s.", "Our DFT code, HSE06 single point (16 atoms, 4×4×4 k-mesh): 1.7 min on 16 vCPUs (AMD EPYC).", "Our DFT code, HSE06 single point with band energies (16 atoms, 4×4×4 k-mesh, bands at 2 k-points): 2.8 min on 16 vCPUs (AMD EPYC).", "Our DFT code, r²SCAN DFPT permittivity and Born charges with their ground state (16 atoms, 3×3×3 k-mesh): 91 s on 16 vCPUs (AMD EPYC).", "Our DFT code, r²SCAN DFPT Γ-point phonons with their ground state (16 atoms, 3×3×3 k-mesh): 12 min on 16 vCPUs (AMD EPYC).", "pydefect, finite-size charge corrections, 12 runs: 2 to 3 s each on 4 vCPUs (AMD EPYC), summing to 26 s.", "Its runs, timed or not, include those on the perfect crystal, and any on an element, but not those behind its hull of competing phases."]}}